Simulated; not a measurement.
{"material": "Pm-3m ScAl₃(111) on Pm-3m TbZn(111)", "family": "joints between two conductors", "design": {"substrate": "TbZn", "film": "ScAl3", "fit": 1}, "method": "One abrupt interface between two stoichiometric slabs in vacuum, at 0 K, with the film strained to the substrate. Indices are on the axes of each space group's standard setting. Each crystal was relaxed beforehand in r²SCAN+rVV10 in VASP. The learned potential PET-MAD ranked its faces and endings, and with D3 chose the arrangement, and but for magnetic metals and some other magnets set the film's thinning and inner displacements and each slab's far face, which DFT holds as they are. r²SCAN+rVV10 in our DFT code (PAW, 480 eV, dipole correction) relaxed up to 6 Å on each side of the interface, and the same atoms of each slab alone, for up to three pairs of endings. The values are those of the pair with the highest work of separation less the cost of its two cuts, which is the potential's less what the bare slabs gain in DFT.", "check_against_measurements": {"summary": "The works were compared with published values for 30 pairs. The 6 pairs of solid elements, whose values rest on estimated surface energies, were 0.27 J/m² off (root mean square), but the 24 of a metal on a carbide, nitride or boride, mostly measured as liquid drops and then raised by 28% (the median by which the solid metals' calculated surface energies exceed their liquids' measured surface tensions), were 1.3 J/m² too high on average, and their differences hardly beat predicting none (1.15 against 1.26 J/m²). The work functions of 41 faces, nearly all of elements, were 0.31 eV off, and 0.11 eV too low on average. Works between other compounds, and the distance, are unchecked. About a fifth of the library was added after this comparison: most of its magnets, ordered alloys and semimetals, every crystal of over 24 atoms, and those with Pr, Nd or a noble gas.", "properties": {"work of separation": {"bar": "missed, with an error in a change of 1.18 J/m², against a bar of 0.45 and 1.44 for predicting no change", "least_change_taken_as_resolved": "1.45 J/m²"}, "contact potential": {"bar": "missed, with an error in a change of 0.41 eV, against a bar of 0.30 and 0.82 for predicting no change", "least_change_taken_as_resolved": "0.45 eV"}}}, "known_limit": "Where our DFT code holds a lanthanide's 4f shell in the core, it uses pslibrary's PAW files with an added f projector. That projector was set by agreement with VASP, so a repeat in VASP isn't wholly independent.", "warnings": ["The 4f electrons of Tb are held in the core, as for a trivalent atom, by pslibrary's PAW files with an added f projector that was set by agreement with VASP.", "Nothing tests how far the two crystals would react in time, or whether this interface could be grown. Other faces, endings or oxygen contents can give very different values."], "substrate": {"formula": "TbZn", "space_group": "Pm-3m", "lattice_lengths_A": [3.546, 3.546, 3.546], "face": "(111)", "cells_in_the_ending": 1, "outer_planes_before_relaxing": "Zn, Tb at 1.0 Å, Zn at 2.0 Å", "on_the_relaxed_bare_face": "each element's outermost atom lies at a depth of 0.0 Å for Zn and 0.7 Å for Tb", "bare_work_function_eV": 3.84}, "film": {"formula": "ScAl3", "space_group": "Pm-3m", "lattice_lengths_A": [4.079, 4.079, 4.079], "face": "(111)", "cells_in_the_ending": 1, "outer_planes_before_relaxing": "ScAl₃, ScAl₃ at 2.4 Å", "on_the_relaxed_bare_face": "each element's outermost atom lies at a depth of 0.0 Å for Al and 0.2 Å for Sc", "note": "The lattice lengths are the unstrained crystal's, and the bare levels the strained film's.", "bare_work_function_eV": 4.37}, "fit": "3 cells of ScAl₃(111) on 4 of TbZn(111), with [11-2] along [10-1], in 87.1 Å² and 108 atoms; the film is strained by +0.4% and +0.4% in the plane and +0.0% along its normal", "values": {"work_of_separation_J_per_m2": 2.35, "shortest_distance_across_A": 2.61, "contact_potential_eV": 0.53}, "standard_errors": {}, "definitions": {"work_of_separation_J_per_m2": "The energy to part the interface into two relaxed slabs, with the film still strained.", "shortest_distance_across_A": "The shortest distance between an atom of the substrate and one of the film.", "contact_potential_eV": "The film's work function less the substrate's, on the bare faces that join."}, "search": ["the learned potential PET-MAD, with D3's dispersion, relaxed 32 placings of 2 pairs of endings, and has a work of separation of 2.33 J/m² for this one", "TbZn ends, before relaxing and in one cell of its face, in Zn, Tb at 1.0 Å, Zn at 2.0 Å", "ScAl₃ ends, before relaxing and in one cell of its face, in ScAl₃, ScAl₃ at 2.4 Å", "the potential has no spin, and was given Y in place of Tb"], "other_endings": ["in the same DFT with TbZn ending in Tb, Zn at 1.0 Å, Tb at 2.0 Å, which ranks 0.41 J/m² behind: contact potential +1.79 eV and work of separation 1.94 J/m², with a bare work function of 2.59 eV for TbZn and Sc–Tb nearest across (its joined cell's furthest atom, of Al, moved 0.91 Å)"], "bonding": "shortest distance across 2.61 Å (Al–Zn, the film's atom first); contacts within 1.17 times their covalent radii and 0.7 Å of both atoms' shortest: Al–Zn 10.3 per nm² at 2.61–2.69 Å, Sc–Zn 3.4 per nm² at 2.77–2.78 Å, Al–Tb 10.3 per nm² at 3.12–3.29 Å, Sc–Tb 3.4 per nm² at 3.37–3.39 Å", "structure": {"cell_A": [[10.03, 0.0, 0.0], [-5.015, 8.686, 0.0], [0.0, 0.0, 35.84]], "symbols": "Tb Zn Tb Zn Tb Zn Tb Zn Tb Zn Tb Zn Tb Zn Tb Zn Tb Zn Tb Zn Tb Zn Tb Zn Tb Zn Tb Zn Tb Zn Tb Zn Tb Zn Tb Zn Tb Zn Tb Zn Tb Zn Tb Zn Tb Zn Tb Zn Sc Al Al Al Sc Al Al Al Sc Al Al Al Sc Al Al Al Sc Al Al Al Sc Al Al Al Sc Al Al Al Sc Al Al Al Sc Al Al Al Sc Al Al Al Sc Al Al Al Sc Al Al Al Sc Al Al Al Sc Al Al Al Sc Al Al Al", "substrate_atoms": 48, "positions_from_the_learned_potential_A": [[5.01, 8.68, 6.66], [-0.0, 2.89, 7.55], [2.51, 1.45, 8.6], [0.0, 0.0, 9.63], [-0.0, 2.89, 10.68], [2.51, 1.45, 11.69], [10.03, 0.0, 12.72], [-0.0, 2.9, 13.82], [2.5, 1.44, 14.71], [-0.02, 0.08, 15.93], [-0.0, 2.92, 17.03], [2.52, 1.49, 17.57], [7.52, 4.34, 6.66], [-2.51, 7.24, 7.55], [0.0, 5.79, 8.6], [-2.51, 4.34, 9.63], [-2.51, 7.24, 10.68], [0.0, 5.79, 11.69], [7.52, 4.34, 12.72], [-2.51, 7.24, 13.73], [-0.01, 5.8, 14.71], [-2.45, 4.31, 15.88], [-2.54, 7.2, 16.84], [-0.04, 5.81, 17.58], [-0.0, 8.68, 6.66], [5.01, 2.89, 7.55], [7.53, 1.45, 8.6], [5.02, 0.0, 9.63], [5.01, 2.89, 10.68], [7.52, 1.45, 11.69], [5.02, 0.0, 12.72], [5.01, 2.9, 13.75], [7.53, 1.45, 14.72], [5.02, 0.01, 15.88], [4.99, 2.96, 16.85], [7.54, 1.42, 17.57], [2.5, 4.34, 6.66], [2.51, 7.24, 7.55], [5.02, 5.79, 8.6], [2.51, 4.34, 9.63], [2.51, 7.24, 10.68], [5.02, 5.79, 11.69], [2.5, 4.35, 12.71], [2.51, 7.24, 13.74], [5.02, 5.8, 14.72], [2.45, 4.29, 15.84], [2.55, 7.22, 16.84], [5.02, 5.82, 17.75], [5.0, 5.81, 29.09], [7.53, 1.44, 29.18], [2.51, 7.28, 29.17], [10.0, 0.02, 29.17], [1.66, 0.01, 26.72], [4.17, 7.26, 26.78], [9.18, 1.45, 26.78], [-3.34, 5.8, 26.78], [8.35, 0.02, 24.4], [5.85, 4.36, 24.41], [-4.19, 7.25, 24.4], [3.34, 5.81, 24.4], [5.01, 5.81, 22.1], [7.52, 1.45, 22.02], [2.5, 7.25, 22.05], [10.0, 0.02, 22.04], [1.62, 0.01, 19.74], [4.12, 7.3, 19.69], [9.14, 1.41, 19.68], [-3.28, 5.83, 19.7], [5.0, 0.02, 29.09], [2.51, 4.34, 29.18], [2.51, 1.49, 29.17], [4.98, 2.91, 29.17], [6.68, 2.91, 26.72], [4.17, 1.47, 26.78], [4.17, 4.35, 26.78], [6.69, 0.01, 26.78], [3.34, 2.91, 24.4], [0.83, 7.26, 24.41], [5.84, 1.46, 24.4], [3.34, 0.02, 24.4], [5.01, 0.02, 22.06], [2.51, 4.34, 22.05], [2.51, 1.48, 22.02], [5.01, 2.91, 22.04], [6.7, 2.95, 19.74], [4.2, 1.45, 19.62], [4.16, 4.29, 19.7], [1.64, 8.68, 19.61], [-0.01, 2.91, 29.09], [-2.5, 7.23, 29.18], [-2.5, 4.38, 29.17], [-0.03, 5.81, 29.17], [1.66, 5.8, 26.72], [-0.85, 4.37, 26.78], [-0.85, 7.24, 26.78], [1.68, 2.91, 26.78], [-1.68, 5.81, 24.4], [0.83, 1.47, 24.41], [0.83, 4.36, 24.4], [-1.68, 2.91, 24.4], [-0.0, 2.91, 22.09], [-2.51, 7.26, 22.05], [-2.5, 4.38, 22.04], [-0.02, 5.81, 22.02], [1.69, 5.78, 19.75], [-0.86, 4.43, 19.69], [-0.85, 7.29, 19.62], [1.74, 2.9, 19.68]], "relaxed_positions_A": [[5.01, 8.68, 6.66], [-0.0, 2.89, 7.55], [2.51, 1.45, 8.6], [0.0, 0.0, 9.63], [-0.0, 2.89, 10.68], [2.51, 1.45, 11.69], [10.03, -0.01, 12.7], [0.01, 2.89, 13.83], [2.51, 1.45, 14.67], [-0.01, 0.13, 15.85], [0.01, 2.92, 17.08], [2.55, 1.45, 17.55], [7.52, 4.34, 6.66], [-2.51, 7.24, 7.55], [0.0, 5.79, 8.6], [-2.51, 4.34, 9.63], [-2.51, 7.24, 10.68], [0.0, 5.79, 11.69], [7.51, 4.34, 12.71], [-2.51, 7.25, 13.68], [-0.01, 5.79, 14.67], [-2.41, 4.28, 15.85], [-2.56, 7.17, 16.82], [-0.04, 5.84, 17.55], [-0.0, 8.68, 6.66], [5.01, 2.89, 7.55], [7.53, 1.45, 8.6], [5.02, 0.0, 9.63], [5.01, 2.89, 10.68], [7.52, 1.45, 11.69], [5.02, 0.0, 12.69], [5.01, 2.89, 13.69], [7.53, 1.44, 14.66], [5.01, 0.0, 15.84], [4.98, 2.97, 16.82], [7.52, 1.42, 17.54], [2.5, 4.34, 6.66], [2.51, 7.24, 7.55], [5.02, 5.79, 8.6], [2.51, 4.34, 9.63], [2.51, 7.24, 10.68], [5.02, 5.79, 11.69], [2.51, 4.34, 12.69], [2.5, 7.22, 13.69], [5.02, 5.79, 14.69], [2.41, 4.28, 15.78], [2.58, 7.22, 16.82], [5.01, 5.79, 17.77], [5.01, 5.81, 29.1], [7.54, 1.45, 29.18], [2.52, 7.28, 29.18], [10.01, 0.02, 29.18], [1.67, 0.02, 26.73], [4.18, 7.27, 26.79], [9.19, 1.46, 26.79], [-3.33, 5.81, 26.79], [8.36, 0.02, 24.41], [5.86, 4.37, 24.41], [-4.18, 7.26, 24.41], [3.35, 5.81, 24.41], [5.02, 5.81, 22.09], [7.53, 1.46, 22.02], [2.51, 7.26, 22.05], [10.02, 0.02, 22.06], [1.62, 0.02, 19.73], [4.12, 7.29, 19.71], [9.13, 1.41, 19.67], [-3.28, 5.85, 19.72], [5.01, 0.02, 29.1], [2.52, 4.34, 29.18], [2.52, 1.49, 29.18], [4.99, 2.92, 29.18], [6.69, 2.91, 26.73], [4.18, 1.48, 26.79], [4.18, 4.36, 26.79], [6.7, 0.02, 26.79], [3.35, 2.92, 24.41], [0.84, 7.26, 24.41], [5.85, 1.47, 24.41], [3.35, 0.02, 24.41], [5.02, 0.02, 22.04], [2.52, 4.35, 22.06], [2.52, 1.49, 22.02], [5.02, 2.92, 22.05], [6.72, 2.96, 19.72], [4.21, 1.45, 19.61], [4.18, 4.28, 19.73], [1.64, 8.68, 19.59], [-0.0, 2.92, 29.1], [-2.49, 7.24, 29.18], [-2.49, 4.39, 29.18], [-0.02, 5.81, 29.18], [1.67, 5.81, 26.73], [-0.84, 4.38, 26.79], [-0.84, 7.25, 26.79], [1.69, 2.91, 26.79], [-1.67, 5.81, 24.41], [0.84, 1.47, 24.41], [0.84, 4.36, 24.41], [-1.67, 2.92, 24.41], [0.0, 2.92, 22.06], [-2.5, 7.27, 22.06], [-2.49, 4.38, 22.05], [-0.01, 5.81, 22.03], [1.69, 5.76, 19.72], [-0.85, 4.44, 19.67], [-0.85, 7.29, 19.61], [1.75, 2.89, 19.68]], "largest_force_eV_per_A": 0.018}, "run_times": ["structure search with the learned potential PET-MAD and D3 (108 atoms): 177 s on 16 vCPUs (AMD EPYC).", "r²SCAN+rVV10 relaxation of a slab in our DFT code, 5 runs (48 to 108 atoms): 41 to 156 s each on 16 vCPUs (AMD EPYC, Intel Xeon).", "r²SCAN+rVV10 single point of a slab in our DFT code, 5 runs (48 to 108 atoms): 34 to 249 s each on 16 vCPUs (AMD EPYC, Intel Xeon)."]}